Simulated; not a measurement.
{"formula": "Sr3AsN", "space_group": "Pm-3m", "property": "band gap under pressure", "method": {"name": "r²SCAN+rVV10, from cells of slightly less and more volume with the shape and atoms relaxed, at 0 K", "program": "dft", "known_error": "In our tests of r²SCAN on nine mostly stiff crystals without moments, the gap's dE/d ln V was on average 1.0 eV from the measured one and its dE/dP 7 meV per GPa, though a soft crystal's error per GPa can be many times that."}, "caution": "The crystal's structure or ground state is in some doubt; see the notes after the results.", "values": {"gap_slope_with_pressure_meV_per_GPa": -42.2, "gap_slope_with_log_volume_eV": 2.28, "least_direct_gap_slope_with_log_volume_eV": 2.28, "hydrostatic_bulk_modulus_GPa": 53.9}, "structure": {"cell": {"a": 5.065}, "sites": [["Sr", "3c", 0, 0.5, 0.5], ["As", "1a", 0, 0, 0], ["N", "1b", 0.5, 0.5, 0.5]], "relaxed_in": "r²SCAN+rVV10", "starting_structure": "a calculated one from the Materials Project"}, "ground_state": {"method": "r²SCAN+rVV10", "program": "dft", "energy_above_hull_meV_per_atom": 27, "band_gap_eV": 0.73, "magnetic_order": "none"}, "notes_on_the_results": {"notes": ["With 2% less and more volume (steps of 0.02 in ln V), and the shape and atoms relaxed, the pressure changes by +1.12 and −1.03 GPa, which is a bulk modulus of 53.9 GPa.", "The r²SCAN+rVV10 gap changes by −47 meV when squeezed and by +44 meV when stretched, so dE/d ln V is 2.28 eV and dE/dP is −42.2 meV per GPa.", "The gap stays direct, so the least direct gap has nearly the same slope.", "The remaining notes are on the crystal's structure and ground state.", "The crystal lies 27 meV per atom above another structure of this formula, one built by analogy with a form of Ca₃AsN, in space group Pnma.", "At its size, the gap in r²SCAN+rVV10 is typically 20 to 40% too narrow, by our tests, and can be under half the real one."]}, "run_times": {"this_property": ["r²SCAN+rVV10 relaxation in a fixed cell (5 atoms, 500 k-points, 1 step): 5 s on 4 vCPUs (Intel Xeon 6975P-C).", "r²SCAN+rVV10 relaxation in a fixed cell, 2 runs (5 atoms, 500 k-points, 1 step): 8 to 9 s each on 4 vCPUs (Intel Xeon).", "r²SCAN+rVV10 single point with band energies, 3 runs (5 atoms, 256 k-points, bands at 14 k-points): 10 s each on 4 vCPUs (Intel Xeon), summing to 30 s.", "Together these used 3.5 vCPU-minutes."]}}